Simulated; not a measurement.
{"formula": "GeSiTe3", "space_group": "P-31m", "property": "shifts of the vibrations at Γ with pressure", "method": {"name": "harmonic modes at Γ, from force constants by displacements in r²SCAN+rVV10, in cells with 2% less and more volume, with the shape and atoms relaxed", "program": "The DFT code, with our own scripts for the modes and their slopes", "known_error": "In our only test on a metal, Sb, the slope was nearly twice the measured one, while in 14 insulators without moments, half of 62 measured slopes, all under 10 cm⁻¹ per GPa, were met within 0.4."}, "notes": ["A Grüneisen parameter is −d ln ν/d ln V, and a slope is that times the frequency over the bulk modulus, both at zero pressure and 0 K.", "In our tests, two codes' Grüneisen parameters differed by up to 0.15 for lines above 170 cm⁻¹, and mostly by up to 0.4 for those from 90 to 150, and none under 90 was compared. For a line near 90 cm⁻¹ that pressure softens fast, they were −5.9 and −4.4.", "In our tests on 20 non-magnetic metals in r²SCAN, 1.5 times the k-points along each axis changed the highest line's Grüneisen parameter by 3% or less in 18, and by 10 and 14% in the other two.", "The k-points can move a metal's low modes far: in our tests a denser mesh raised one by half in one metal, and made a large imaginary one real in another.", "The values leave out spin–orbit coupling."], "caution": "Some of these results are doubtful; see the notes after them.", "structure": {"cell": {"a": 6.88, "c": 7.074}, "sites": [["Ge", "2c", "1/3", "2/3", 0], ["Si", "2e", 0, 0, 0.1633], ["Te", "6k", 0.3491, 0, 0.2659]], "relaxed_in": "r²SCAN+rVV10", "starting_structure": "a calculated one from the Open Quantum Materials Database"}, "values": {"highest_mode_slope_cm-1_per_GPa": 7.1, "highest_mode_gruneisen_parameter": 0.39, "least_gruneisen_parameter_of_modes_from_50_cm-1": -0.1, "modes": [{"frequency_cm-1": 51, "symmetry": "A2g", "allowed_in": "neither Raman nor infrared", "gruneisen_parameter": -0.1, "slope_cm-1_per_GPa": -0.3, "kinetic_energy_and_motion": "Te 57%, Ge 43%; turns Si₂Te₆ groups"}, {"frequency_cm-1": 76, "symmetry": "Eg", "allowed_in": "Raman", "gruneisen_parameter": 0.5, "slope_cm-1_per_GPa": 1.5, "kinetic_energy_and_motion": "Te 90%; turns Si₂Te₆ groups"}, {"frequency_cm-1": 77, "symmetry": "Eg", "allowed_in": "Raman", "gruneisen_parameter": 0.6, "slope_cm-1_per_GPa": 1.8, "kinetic_energy_and_motion": "Te 96%; bends Si₂Te₆ groups"}, {"frequency_cm-1": 78, "symmetry": "Eu", "allowed_in": "infrared", "gruneisen_parameter": 0.3, "slope_cm-1_per_GPa": 0.9, "kinetic_energy_and_motion": "Te 96%; bends Si₂Te₆ groups"}, {"frequency_cm-1": 80, "symmetry": "A1u", "allowed_in": "neither Raman nor infrared", "gruneisen_parameter": 2.4, "slope_cm-1_per_GPa": 7.4, "kinetic_energy_and_motion": "Te 100%; bends Si₂Te₆ groups"}, {"frequency_cm-1": 81, "symmetry": "A2u", "allowed_in": "infrared", "gruneisen_parameter": -0.1, "slope_cm-1_per_GPa": -0.2, "kinetic_energy_and_motion": "Te 55%, Si 30%, Ge 16%; bends Si₂Te₆ groups"}, {"frequency_cm-1": 88, "symmetry": "A2g", "allowed_in": "neither Raman nor infrared", "gruneisen_parameter": 2.1, "slope_cm-1_per_GPa": 7.1, "kinetic_energy_and_motion": "Ge 57%, Te 43%; stretches Ge–Te"}, {"frequency_cm-1": 98, "symmetry": "Eu", "allowed_in": "infrared", "gruneisen_parameter": 0.8, "slope_cm-1_per_GPa": 2.8, "kinetic_energy_and_motion": "Te 62%, Ge 36%; bends Si₂Te₆ groups"}, {"frequency_cm-1": 107, "symmetry": "A1g", "allowed_in": "Raman", "gruneisen_parameter": 0.6, "slope_cm-1_per_GPa": 2.3, "kinetic_energy_and_motion": "Te 100%; bends Si₂Te₆ groups"}, {"frequency_cm-1": 109, "symmetry": "Eg", "allowed_in": "Raman", "gruneisen_parameter": 0.7, "slope_cm-1_per_GPa": 3.1, "kinetic_energy_and_motion": "Te 92%; bends Si₂Te₆ groups"}, {"frequency_cm-1": 117, "symmetry": "Eu", "allowed_in": "infrared", "gruneisen_parameter": 0.8, "slope_cm-1_per_GPa": 3.6, "kinetic_energy_and_motion": "Te 51%, Ge 49%; stretches Ge–Te"}, {"frequency_cm-1": 125, "symmetry": "Eg", "allowed_in": "Raman", "gruneisen_parameter": 0.6, "slope_cm-1_per_GPa": 2.7, "kinetic_energy_and_motion": "Ge 88%; stretches Ge–Te"}, {"frequency_cm-1": 143, "symmetry": "A1g", "allowed_in": "Raman", "gruneisen_parameter": 0.6, "slope_cm-1_per_GPa": 3.5, "kinetic_energy_and_motion": "Te 99%; stretches Si–Te symmetrically"}, {"frequency_cm-1": 161, "symmetry": "A2u", "allowed_in": "infrared", "gruneisen_parameter": 0.5, "slope_cm-1_per_GPa": 2.9, "kinetic_energy_and_motion": "Ge 54%, Te 40%; stretches Ge–Te"}, {"frequency_cm-1": 244, "symmetry": "A2u", "allowed_in": "infrared", "gruneisen_parameter": 0.17, "slope_cm-1_per_GPa": 1.6, "kinetic_energy_and_motion": "Si 59%, Te 26%, Ge 15%; stretches Si–Te symmetrically"}, {"frequency_cm-1": 354, "symmetry": "Eg", "allowed_in": "Raman", "gruneisen_parameter": 0.25, "slope_cm-1_per_GPa": 3.4, "kinetic_energy_and_motion": "Si 90%; stretches Si–Te antisymmetrically"}, {"frequency_cm-1": 355, "symmetry": "Eu", "allowed_in": "infrared", "gruneisen_parameter": 0.3, "slope_cm-1_per_GPa": 4.1, "kinetic_energy_and_motion": "Si 88%; stretches Si–Te antisymmetrically"}, {"frequency_cm-1": 471, "symmetry": "A1g", "allowed_in": "Raman", "gruneisen_parameter": 0.39, "slope_cm-1_per_GPa": 7.1, "kinetic_energy_and_motion": "Si 99%; stretches Si–Si"}], "bulk_modulus_GPa": 26, "percent_change_of_axes_for_1_percent_of_volume": {"a": 0.14, "c": 0.72}}, "ground_state": {"method": "r²SCAN+rVV10", "program": "dft", "energy_above_hull_meV_per_atom": 10, "magnetic_order": "none"}, "notes_on_the_results": {"notes": ["If it's really a metal, free electrons largely hide the infrared lines.", "A separate calculation of its harmonic spectrum, by frozen waves, found no imaginary mode at its own wavevectors."]}, "run_times": {"this_property": ["r²SCAN+rVV10 relaxation in a fixed cell, 5 runs (10 atoms, 7×7×7 k-mesh): from 8 s (1 step) to 20 s (5 steps) on 16 vCPUs (AMD EPYC), summing to 69 s.", "r²SCAN+rVV10 finite-difference Γ-point phonons with their ground state, 3 runs (10 atoms, 7×7×7 k-mesh): 3.8 to 4.1 min each on 16 vCPUs (AMD EPYC), summing to 12 min.", "Together these used 3.4 vCPU-hours."]}}